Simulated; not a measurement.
{"formula": "YNbO4", "space_group": "I4_1/a", "property": "point defect", "of": {"defect": "interstitial H"}, "method": {"name": "r²SCAN supercell at one k-point, searched from several starting structures in PBEsol, corrected for its size, and set against HSE06's band edges", "program": "VASP 6.6.1, with our DFT code for the band edges and the permittivity, and pydefect 0.10.1 for the correction", "known_error": "Hydrogen's levels were 0.07 eV from measured ones on average in eight semiconductors, though in wide gaps it came out deep where a shallow state is also seen; formation energies were 0.5 eV off for Schottky and Frenkel pairs, nearly all in halides, and a like calculation of neutral oxygen vacancies was 0.8 eV off."}, "notes": ["Charges from +1 to −1 were calculated, in a supercell of 60 atoms whose images lie 9.9 Å apart. There, at one mean-value k-point, away from Γ, VASP relaxed ten defect structures with PBEsol, and then, with r²SCAN, the best at each charge that the defect held. A relaxation stops, often at its first step in the second functional, once it is predicted to gain under 4 meV more in the first or 8 meV in the second, and that gain is counted. One that runs out of steps may have up to 50 meV left. The size correction (after Kumagai and Oba) uses a static permittivity of 14 to 21 by axis.", "Only its likeliest places were calculated, so a lower one may have been missed. Only the nearest neighbours are listed, so longer bonds may be left out. In such a compound of Nb, HSE06's gap may be too wide as well as too narrow, and the levels' depths err with it. The edges' error also passes into the formation energies of charged states, and of those with a shallow or localised carrier.", "The remaining notes are on the crystal's structure and ground state.", "A measured crystal that otherwise matches it is reported with a distortion to a lower symmetry, which the calculated one lacks.", "In a wide-gap oxide of Ti, V, Nb, Ta, Mo or W, the gap in r²SCAN is typically 0 to 15% below the measured edge of absorption, by our tests."], "caution": "Some of these results are doubtful; see the notes after them.", "values": {"host_band_gap_eV": 5.46, "stable_charges": [1, -1], "transition_levels": [{"charges": "+1/-1", "above_valence_band_eV": 4.04, "below_conduction_band_eV": 1.41}], "formation_energy_with_fermi_level_at_valence_band_top_eV": {"+1": -1.8, "0": 2.51, "-1": 6.29}, "formation_energy_with_fermi_level_in_mid_gap_eV": 0.93, "growth_for_these_energies": {"favours_the_defect": "most", "chemical_potentials_from_elements_at_0_K_eV": {"H": -0.71}, "in_equilibrium_with": ["H₂ gas at 1000 K and 1 bar"]}, "capture_of_a_carrier": {"charge_before": -1, "captures": "hole", "zero_phonon_line_eV": 3.77, "relaxation_energy_eV": 2.43, "mean_phonon_energy_meV": null, "huang_rhys_factor": null, "classical_barrier_to_nonradiative_capture_eV": null, "emission_peak_if_radiative_eV": 1.34, "emission_width_at_300_K_eV": 0.93}}, "structure": {"origin_choice": 2, "cell": {"a": 5.198, "c": 10.983}, "sites": [["Y", "4a", 0, 0.25, 0.125], ["Nb", "4b", 0, 0.25, 0.625], ["O", "16f", 0.1774, 0, 0.2853]], "relaxed_in": "r²SCAN", "starting_structure": "a calculated one from the Materials Project"}, "ground_state": {"method": "r²SCAN", "program": "our DFT code", "energy_above_hull_meV_per_atom": 0, "magnetic_order": "none"}, "notes_on_the_results": {"notes": ["Aligned by the mean electrostatic potential, HSE06's valence-band top lies 0.71 eV below r²SCAN's, and its conduction-band bottom 0.44 eV above r²SCAN's, whose gap is 4.31 eV with the supercell's settings. Unless it is said below, a deep level stays put while those edges move, so its depth changes by that edge's shift.", "The level (+1/−1) takes more than one electron at once (negative U), and there the charge 0 lies 0.27 eV higher.", "At a charge of +1, it has 1 O at 1.00 Å. At a charge of −1, it has 1 Nb at 1.85 Å, 2 O at 2.16 Å and 1 Y at 2.35 Å.", "At a charge of −1 the defect can capture a hole from the valence-band top, which frees 3.77 eV. The atoms then rearrange, by 8.7 amu^½ Å in mass-weighted distance, and give 2.43 eV to phonons, so the emission peaks at 1.34 eV. Of that relaxation, 0.35 eV is the correction for the cell's size, mostly for the ions' polarisation beyond it. The motion and its forces are only those within the cell. An atom moves by 1.5 Å or more, so that distance is too long if a like site lies nearer. By the forces that set off that motion, the phonons' mean energy is 44 meV, and so the Huang–Rhys factor is 55. That makes the band 0.77 eV wide at half its height in the cold, and 0.93 eV at 300 K. The two states' parabolas cross 0.18 eV up, which is the classical barrier to capture without light. Any error in HSE06's gap passes into these energies. This capture is at the level (0/−1), 3.77 eV above the valence-band top and 1.68 eV below the conduction-band bottom. That isn't among the levels above, since the state at a charge of 0 misses being stable by 0.27 eV where it comes nearest. In that state, with one unpaired electron and 84% of the atoms' spin on one Nb, it has 1 O at 0.99 Å. One pair of parabolas doesn't describe so long a move, so the phonons' energy, the Huang–Rhys factor and the barrier can't be trusted. The hole is taken from its band's edge, though by this method it first traps itself in this crystal, by 0.40 eV, which would lower the zero-phonon line by as much. In our tests in GaN, this method's emission peaks were 0.15 to 0.9 eV too low.", "H₂ is taken as no richer than at 1000 K and 1 bar, and all else is at 0 K. Steam and hydrogen's other gaseous compounds are counted only as solids at 0 K, so in a crystal that hydrogen reduces easily the true formation energy is higher. With the Fermi level less than 1.80 eV above the valence-band top its energy is below zero, so it would form until it had pushed the Fermi level back.", "Another form of this crystal is 3 meV per atom lower, so this one may be unstable to a distortion that this supercell can't hold."]}, "run_times": {"this_property": ["Our DFT code, r²SCAN single point (12 atoms, 75 k-points): 5 s on 4 vCPUs (AMD EPYC).", "Our DFT code, HSE06 single point with band energies (12 atoms, 32 k-points, bands at 3 k-points): 29 s on 16 vCPUs (AMD EPYC).", "Our DFT code, r²SCAN single point with band energies (12 atoms, 128 k-points, bands at 4 k-points): 8 s on 4 vCPUs (AMD EPYC).", "Our DFT code, r²SCAN DFPT Γ-point phonons, permittivity and Born charges with their ground state (12 atoms, 75 k-points, further k-points of its own for the field's response): 14 s on 16 vCPUs (AMD EPYC).", "pydefect, finite-size charge corrections, 11 runs: 2 to 4 s each on 4 vCPUs (AMD EPYC), summing to 34 s.", "Its runs, timed or not, include those on the perfect crystal, and any on an element, but not those behind its hull of competing phases."]}}